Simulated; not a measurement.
{"material": "amorphous SiO₂/largely crystalline HfO₂ with an oxide layer of 50% Ta and 50% Y", "family": "dipole layers between amorphous silica and largely crystalline hafnia", "design": {"dopant": "Y", "codopant": "Ta", "share": 50}, "added_cations_1e14_per_cm2": {"Ta": 3.63, "Y": 3.63}, "method": "Learned potentials made this structure. NEP89 quenched the two films, and PET-MAD relaxed them, and then, with every mass set to 25 u, melted the middle of the stack at 5000 K, held it at 3200 K for 4.5 ps, cooled it to 1400 K in 9 ps and then to 100 K, and relaxed it. r²SCAN at 500 eV (PAW, Γ point, dipole correction) then relaxed it for up to 12 steps, towards 0.12 eV/Å. Atoms tagged 0 stayed where the potentials put them, and those tagged 2 moved as one body. The undoped stacks' and crystalline oxides' values were calculated beforehand in the DFT code, with the same PAW files. A threshold shift is the vacuum step of a blank, which is the same stack with a layer of HfO₂, less this stack's.", "check_against_measurements": "This method missed its check: for six elements, differences between mean shifts were 0.32 V off, where 0.25 was allowed and predicting no change gives 0.44. That supports a large change's direction, and not its size. The other quantities are unchecked. Measured with Y alone, in other stacks: −0.14 V for 0.1 nm of its oxide, and −0.22 V for 0.7 nm (Zheng et al., IEEE Transactions on Electron Devices, 2022).", "limits": "There is no silicon channel, gate metal or fixed charge, and the layer was put at the interface by hand. The potentials have no explicit long-range electrostatics. PET-MAD's energies favour large dipoles more than r²SCAN's do, so it probably exaggerates differences between layers. The slab's free faces can set its gap. The melt's height is fixed by an assumed volume for each oxide, which the added thickness mostly repeats.", "note": "This is one small glass. Its step scatters from glass to glass by 0.6 to 1.2 V, depending on the layer, so only the mean of many is a prediction. A state's shares are as the DFT code divides it among the atoms, and another division would give other shares.", "zero_of_the_shifts": "The blank only adds HfO₂ to HfO₂, which should shift nothing, yet its vacuum step lies 0.26 ± 0.05 V from that of the stack with no layer, for an unknown cause. So the zero of these shifts is unsure by about that much, and those from the blank were mostly more negative than the measured ones. This layer's mean shift is negative from the blank and positive from the stack with no layer, so the calculation doesn't show which way it moves a threshold.", "threshold_shift_of_all_cells_V": {"mean": -0.255, "standard_error": 0.076, "cells": 125, "mean_from_the_stack_with_no_layer": 0.014}, "r2SCAN": {"vacuum_step_hafnia_less_silica_eV": -0.935, "slab_gap_eV": 3.693, "highest_filled_state_shares": {"O": 0.94, "Si": 0.01, "Hf": 0.03, "Y": 0.02, "Ta": 0.0}, "lowest_empty_state_shares": {"O": 0.35, "Si": 0.0, "Hf": 0.09, "Y": 0.02, "Ta": 0.53}, "threshold_shift_V": -0.493, "largest_force_left_eV_per_angstrom": 0.036, "dopants": {"Ta": {"effective_coordination_number": 5.16, "oxygen_bond_angstrom": 1.951, "share_of_its_oxygens_on_Si": 0.14, "share_of_its_oxygens_on_Hf": 0.64}, "Y": {"effective_coordination_number": 5.2, "oxygen_bond_angstrom": 2.244, "share_of_its_oxygens_on_Si": 0.17, "share_of_its_oxygens_on_Hf": 0.56}}, "Si_O_Si_bridges": 44, "oxygens_on_one_Si": 7, "O_O_bonds": 0}, "structure_from_the_learned_potentials": {"cell_angstrom": [10.5, 10.5, 30.0], "elements": "O Si Si Si O O O Si O O O Si Si O Si O Si Si Si O Si O O Si O O O Si Si O O O O O Si O O Si O O Si O O O O Si O O Si O O O O Si O Si O O O Si Si O O Si O O O O O O O O O O O O O O O Hf O O O Hf O O O Hf O O Hf O Hf O O O O Hf O O O Hf O O Hf O O Hf Hf Hf O O O Hf O Hf O O O O O Hf Hf Hf Hf O O O Hf Hf O O Hf O O O Hf Hf Hf O Hf O O O O O Y O O Ta O O O O O Y Y O O O O Y O O Ta Ta Ta O", "tags": "001111000001101110010001101001100011101001111100110101001111100011011110122121111112121212212111211222211221211221212212121221111222122211212221111111111111111111111111", "positions_angstrom": [[3.377, 3.662, 6.111], [4.443, 4.417, 7.095], [7.146, 6.579, 9.317], [2.853, 0.205, 12.211], [7.866, 7.029, 12.56], [2.083, 7.633, 12.461], [4.053, 10.207, 8.56], [3.452, 9.07, 7.557], [10.32, 10.194, 5.925], [0.429, 7.787, 7.208], [9.6, 4.135, 7.423], [3.211, 7.097, 13.531], [4.865, 9.936, 10.002], [0.727, 4.237, 5.468], [4.065, 2.873, 12.731], [4.066, 0.224, 11.152], [1.038, 8.398, 11.515], [1.226, 7.245, 8.557], [0.24, 4.218, 8.541], [3.622, 3.523, 14.084], [5.361, 7.169, 7.04], [0.87, 9.965, 8.38], [9.397, 2.346, 5.434], [8.491, 8.133, 11.566], [0.862, 1.426, 10.061], [4.699, 8.564, 6.653], [8.179, 1.87, 11.056], [9.644, 3.925, 5.836], [10.428, 0.563, 9.055], [1.583, 9.938, 11.559], [9.085, 10.428, 9.666], [4.219, 6.012, 6.972], [7.773, 5.666, 8.067], [6.551, 6.678, 6.048], [1.32, 2.529, 11.137], [4.389, 3.655, 11.343], [9.887, 3.701, 9.815], [0.819, 9.331, 6.88], [3.117, 10.479, 13.729], [2.749, 7.837, 8.395], [1.814, 3.294, 6.314], [8.282, 7.512, 10.031], [2.553, 1.924, 12.128], [3.63, 7.978, 14.773], [7.334, 4.922, 14.079], [4.821, 6.81, 11.006], [6.019, 4.172, 6.703], [0.948, 5.666, 8.653], [7.806, 0.318, 10.604], [6.351, 0.139, 9.875], [9.992, 1.498, 7.802], [10.018, 8.357, 12.048], [1.41, 1.772, 5.904], [3.564, 4.346, 10.114], [2.364, 9.515, 6.429], [7.235, 5.285, 6.558], [4.5, 6.693, 12.599], [2.04, 3.805, 10.441], [0.859, 7.796, 10.034], [9.166, 3.19, 11.19], [8.328, 5.533, 13.015], [4.112, 3.984, 8.62], [5.928, 7.349, 8.568], [10.37, 1.303, 6.22], [6.22, 6.034, 10.576], [0.022, 2.824, 12.062], [1.483, 3.366, 7.912], [7.796, 9.612, 11.71], [4.843, 8.395, 10.579], [8.393, 4.458, 11.776], [3.627, 5.954, 10.277], [8.346, 4.826, 5.441], [9.874, 5.708, 13.557], [3.405, 5.281, 22.748], [10.403, 0.03, 22.745], [8.659, 1.374, 20.893], [6.903, 7.808, 22.558], [6.937, 9.283, 18.911], [9.175, 7.324, 18.622], [3.49, 7.845, 20.467], [5.167, 6.628, 20.93], [3.051, 9.564, 19.536], [3.516, 6.474, 18.958], [10.404, 3.807, 24.134], [0.18, 9.576, 19.336], [8.652, 2.513, 24.505], [8.66, 6.522, 20.905], [1.654, 1.143, 23.028], [10.131, 1.642, 18.806], [5.153, 7.765, 24.514], [3.405, 3.805, 24.131], [6.474, 10.282, 15.074], [5.156, 1.142, 23.028], [7.002, 2.714, 15.611], [1.578, 9.7, 17.052], [5.107, 1.332, 20.914], [3.402, 2.554, 22.545], [10.386, 2.886, 20.464], [1.643, 6.842, 20.928], [1.658, 4.953, 24.565], [3.404, 0.027, 22.742], [8.654, 6.399, 23.045], [1.653, 2.513, 24.499], [6.704, 6.502, 18.915], [0.012, 8.403, 17.354], [8.654, 10.21, 24.562], [10.405, 5.283, 22.752], [6.937, 7.875, 20.419], [10.403, 9.062, 24.141], [1.689, 0.514, 18.682], [10.442, 4.472, 18.971], [5.154, 2.512, 24.5], [10.396, 2.558, 22.547], [6.958, 4.943, 16.012], [5.154, 4.952, 24.564], [10.267, 7.809, 20.363], [10.395, 7.809, 22.559], [8.651, 7.766, 24.52], [4.896, 9.693, 17.492], [6.903, 2.556, 22.546], [6.966, 6.876, 16.067], [8.653, 1.146, 23.031], [6.878, 2.685, 20.386], [5.156, 6.394, 23.042], [6.905, 3.805, 24.133], [5.22, 9.108, 20.62], [8.715, 4.742, 17.014], [8.602, 3.882, 20.554], [8.66, 10.496, 19.273], [3.404, 9.061, 24.137], [6.906, 5.281, 22.75], [1.655, 10.208, 24.559], [8.462, 5.328, 19.004], [5.153, 10.208, 24.56], [1.651, 7.766, 24.512], [8.656, 4.954, 24.566], [5.16, 5.134, 18.924], [3.413, 2.718, 20.391], [6.904, 9.06, 24.14], [1.624, 1.454, 20.697], [1.654, 6.395, 23.042], [6.905, 0.028, 22.745], [3.402, 7.806, 22.557], [8.639, 9.1, 20.747], [2.344, 5.833, 14.17], [0.141, 7.14, 15.839], [3.259, 3.425, 16.319], [4.36, 1.488, 15.892], [0.494, 3.733, 15.101], [5.885, 1.498, 14.844], [1.729, 2.003, 17.252], [1.731, 4.047, 20.524], [6.894, 3.975, 18.755], [8.964, 9.741, 17.266], [1.586, 4.962, 17.022], [10.362, 3.161, 17.069], [3.397, 9.834, 15.771], [3.688, 1.352, 18.854], [5.321, 1.881, 13.019], [5.121, 3.859, 20.539], [6.776, 1.169, 19.009], [6.937, 8.84, 16.706], [5.098, 4.709, 16.872], [1.055, 7.112, 18.619], [1.827, 5.361, 18.92], [0.662, 5.569, 14.912], [5.102, 10.458, 19.23], [3.336, 3.996, 18.664]]}, "structure_after_r2SCAN": {"cell_angstrom": [10.5, 10.5, 30.0], "elements": "O Si Si Si O O O Si O O O Si Si O Si O Si Si Si O Si O O Si O O O Si Si O O O O O Si O O Si O O Si O O O O Si O O Si O O O O Si O Si O O O Si Si O O Si O O O O O O O O O O O O O O O Hf O O O Hf O O O Hf O O Hf O Hf O O O O Hf O O O Hf O O Hf O O Hf Hf Hf O O O Hf O Hf O O O O O Hf Hf Hf Hf O O O Hf Hf O O Hf O O O Hf Hf Hf O Hf O O O O O Y O O Ta O O O O O Y Y O O O O Y O O Ta Ta Ta O", "tags": "001111000001101110010001101001100011101001111100110101001111100011011110122121111112121212212111211222211221211221212212121221111222122211212221111111111111111111111111", "positions_angstrom": [[3.377, 3.662, 6.111], [4.443, 4.417, 7.095], [7.123, 6.549, 9.32], [2.768, 0.143, 12.177], [7.796, 6.941, 12.571], [2.076, 7.584, 12.365], [4.053, 10.207, 8.56], [3.452, 9.07, 7.557], [10.32, 10.194, 5.925], [0.429, 7.787, 7.208], [9.6, 4.135, 7.423], [3.1, 6.915, 13.452], [4.841, 9.894, 10.003], [0.727, 4.237, 5.468], [4.09, 2.764, 12.67], [3.941, 0.152, 11.087], [0.974, 8.353, 11.506], [1.226, 7.245, 8.557], [0.24, 4.218, 8.541], [3.721, 3.367, 14.069], [5.361, 7.169, 7.04], [0.87, 9.965, 8.38], [9.397, 2.346, 5.434], [8.452, 8.049, 11.598], [0.871, 1.409, 10.056], [4.699, 8.564, 6.653], [8.17, 1.817, 11.049], [9.644, 3.925, 5.836], [10.428, 0.563, 9.055], [1.44, 9.916, 11.6], [9.085, 10.408, 9.657], [4.219, 6.012, 6.972], [7.773, 5.666, 8.067], [6.551, 6.678, 6.048], [1.298, 2.515, 11.138], [4.382, 3.601, 11.314], [9.888, 3.657, 9.789], [0.819, 9.331, 6.88], [3.106, 10.351, 13.667], [2.749, 7.837, 8.395], [1.814, 3.294, 6.314], [8.249, 7.474, 10.051], [2.517, 1.874, 12.122], [3.431, 7.728, 14.764], [7.101, 4.71, 13.892], [4.789, 6.768, 10.995], [6.019, 4.172, 6.703], [0.948, 5.666, 8.653], [7.807, 0.262, 10.611], [6.331, 0.088, 9.921], [9.992, 1.498, 7.802], [9.983, 8.211, 12.086], [1.41, 1.772, 5.904], [3.549, 4.318, 10.109], [2.364, 9.515, 6.429], [7.235, 5.285, 6.558], [4.456, 6.608, 12.577], [2.025, 3.784, 10.443], [0.805, 7.813, 10.004], [9.134, 3.153, 11.148], [8.177, 5.396, 12.957], [4.112, 3.984, 8.62], [5.928, 7.349, 8.568], [10.37, 1.303, 6.22], [6.179, 5.985, 10.55], [-0.016, 2.808, 12.038], [1.483, 3.366, 7.912], [7.819, 9.558, 11.72], [4.832, 8.355, 10.583], [8.312, 4.427, 11.637], [3.592, 5.925, 10.258], [8.346, 4.826, 5.441], [9.701, 5.429, 13.558], [3.228, 4.814, 22.554], [10.227, -0.437, 22.551], [8.483, 0.947, 20.701], [6.727, 7.341, 22.364], [6.764, 8.887, 18.745], [9.016, 6.933, 18.461], [3.317, 7.434, 20.274], [4.987, 6.168, 20.712], [2.875, 9.161, 19.38], [3.351, 6.099, 18.751], [10.228, 3.34, 23.94], [0.0, 9.18, 19.19], [8.476, 2.046, 24.311], [8.498, 6.091, 20.714], [1.477, 0.676, 22.834], [9.973, 1.245, 18.622], [4.977, 7.298, 24.32], [3.228, 3.338, 23.937], [6.4, 10.042, 14.898], [4.979, 0.676, 22.834], [6.916, 2.442, 15.441], [1.39, 9.351, 16.912], [4.94, 0.876, 20.724], [3.226, 2.087, 22.35], [10.231, 2.478, 20.282], [1.483, 6.345, 20.721], [1.481, 4.486, 24.371], [3.227, -0.44, 22.548], [8.477, 5.932, 22.851], [1.477, 2.046, 24.305], [6.567, 6.099, 18.73], [-0.152, 8.039, 17.201], [8.478, 9.743, 24.368], [10.228, 4.816, 22.558], [6.784, 7.457, 20.229], [10.226, 8.596, 23.946], [1.499, 0.133, 18.537], [10.299, 4.069, 18.78], [4.978, 2.045, 24.306], [10.22, 2.091, 22.353], [6.794, 4.649, 15.852], [4.978, 4.485, 24.37], [10.099, 7.392, 20.185], [10.218, 7.343, 22.365], [8.475, 7.3, 24.326], [4.735, 9.348, 17.312], [6.726, 2.089, 22.351], [6.905, 6.575, 15.911], [8.477, 0.679, 22.836], [6.728, 2.268, 20.204], [4.98, 5.928, 22.848], [6.729, 3.338, 23.939], [5.045, 8.659, 20.43], [8.559, 4.378, 16.836], [8.453, 3.456, 20.378], [8.491, 10.082, 19.107], [3.228, 8.594, 23.943], [6.73, 4.814, 22.556], [1.479, 9.741, 24.365], [8.315, 4.918, 18.829], [4.976, 9.741, 24.366], [1.475, 7.3, 24.318], [8.479, 4.487, 24.372], [5.009, 4.763, 18.827], [3.245, 2.306, 20.22], [6.728, 8.594, 23.946], [1.449, 1.033, 20.527], [1.478, 5.929, 22.848], [6.728, -0.439, 22.551], [3.225, 7.339, 22.363], [8.465, 8.674, 20.572], [2.201, 5.59, 13.897], [0.051, 6.805, 15.7], [3.157, 3.094, 16.25], [4.285, 1.208, 15.822], [0.438, 3.39, 14.942], [5.766, 1.24, 14.712], [1.575, 1.633, 17.092], [1.564, 3.624, 20.357], [6.73, 3.583, 18.614], [8.797, 9.365, 17.102], [1.463, 4.66, 16.846], [10.195, 2.762, 16.859], [3.208, 9.612, 15.699], [3.509, 0.951, 18.686], [5.283, 1.688, 12.871], [4.958, 3.412, 20.39], [6.6, 0.773, 18.812], [6.769, 8.54, 16.502], [4.967, 4.415, 16.756], [0.886, 6.746, 18.463], [1.66, 4.991, 18.776], [0.601, 5.239, 14.806], [4.944, 10.055, 19.076], [3.181, 3.626, 18.528]]}, "run_times": ["melt and quench of 2 cells with the learned potential PET-MAD, 64 runs (168 atoms): 2,266 to 6,217 s each on 4 vCPUs (AMD EPYC, Intel Xeon).", "r²SCAN relaxation, 128 runs (168 atoms): 132 to 744 s each on 16 vCPUs (AMD EPYC, Intel Xeon).", "HSE06 single point, 4 runs (168 atoms): 416 to 631 s each on 16 vCPUs (AMD EPYC)."]}